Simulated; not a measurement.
{"formula": "Y2CoIrB2N2", "space_group": "P-4m2", "property": "Bader charges", "method": {"name": "r²SCAN, with Bader's analysis of the density", "program": "our DFT code", "known_error": "In our tests on over 100 crystals, our DFT code's and VASP's mean charges of an element differed by 0.01 e in the median, and by about 0.3 e at most, in perchlorates, where our DFT code's match a calculation with all the electrons."}, "notes": ["A Bader charge is not an oxidation state: in a salt it's usually smaller, and in an alloy it also counts how the atoms share the space.", "Our own script averages the atoms' charges, and gives any maximum of the density on a bond between two like atoms of a non-metal or metalloid to those atoms.", "Electrons between the atoms, as in an electride, count as an atom's unless the density has a maximum there.", "The values leave out spin–orbit coupling."], "caution": "The crystal's structure or ground state is in some doubt; see the notes after the results.", "values": {"mean_charges_e": {"Y": 1.96, "Co": -0.01, "Ir": -0.99, "B": 0.64, "N": -2.1}, "mean_basin_volumes_Å3": {"Y": 12.9, "Co": 11.1, "Ir": 18.0, "B": 5.7, "N": 14.8}}, "structure": {"cell": {"a": 3.566, "c": 7.551}, "sites": [["Y", "2g", 0, 0.5, 0.3367], ["Co", "1a", 0, 0, 0], ["Ir", "1b", 0.5, 0.5, 0], ["B", "2g", 0, 0.5, 0.8441], ["N", "2g", 0, 0.5, 0.6445]], "relaxed_in": "r²SCAN", "starting_structure": "a calculated one from the Open Quantum Materials Database"}, "ground_state": {"method": "r²SCAN", "program": "our DFT code", "energy_above_hull_meV_per_atom": 0, "magnetic_order": "ferromagnetic", "kind_of_order_is_decided_in_this_method": false}, "notes_on_the_results": {"notes": ["The remaining notes are on the crystal's structure and ground state.", "The magnetic order is undecided, since the lowest states are too close to rank with confidence. DFT often gives a metal weak moments that the real one lacks, so this one's may not be real."]}, "run_times": {"this_property": ["Our DFT code, r²SCAN single point with Bader charges (8 atoms, 968 k-points, spin-polarised): 86 s on 4 vCPUs (AMD EPYC)."]}}